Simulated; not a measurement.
{"formula": "BiInO3", "space_group": "C2/c", "property": "spin–orbit splittings at the band edges", "method": {"name": "r²SCAN with spin–orbit coupling", "program": "dft", "known_error": "In our tests on 11 semiconductors with no atom heavier than tellurium, r²SCAN's split-off energies were typically 5% under the measured ones (in Carrier and Wei, arXiv:cond-mat/0403409), while its gaps are usually too narrow, and its spin splittings have had only one test against measurement (Sakano et al., arXiv:1205.3005)."}, "notes": ["The bands, and so the gap, were made self-consistent with spin–orbit coupling, with no atom moved.", "The crystal has an inversion, which with time reversal keeps every level twofold, so no band's spins are split.", "Coordinates of k are in the reciprocal axes of the conventional cell.", "The remaining notes are on the crystal's structure and ground state.", "With spin–orbit coupling a gap in r²SCAN is usually too narrow, so it needn't be nearer the real one than the gap without."], "structure": {"cell": {"a": 10.071, "b": 5.975, "c": 10.284, "beta": 108.75}, "sites": [["Bi", "8f", 0.1358, 0.1796, 0.6345], ["In", "4c", 0.25, 0.25, 0], ["In", "4e", 0, 0.2477, 0.25], ["O", "8f", 0.0799, 0.1714, 0.081], ["O", "8f", 0.1489, 0.0361, 0.8307], ["O", "8f", 0.1651, 0.4586, 0.3674]], "relaxed_in": "r²SCAN", "starting_structure": "a calculated one from the Alexandria database"}, "values": {"r²SCAN_gap_without_the_coupling_eV": 3.44, "r²SCAN_gap_with_the_coupling_eV": 3.21, "valence_top_at": "near k = (0.92, 0.29, −0.79)", "conduction_bottom_at": "zone-boundary point k = (1, 0, 0)", "valence_spin_splitting_meV": 0, "valence_spin_splitting_coefficient_α_eV_Å": 0, "conduction_spin_splitting_meV": 0, "conduction_spin_splitting_coefficient_α_eV_Å": 0}, "ground_state": {"method": "r²SCAN", "program": "dft", "energy_above_hull_meV_per_atom": 30, "magnetic_order": "none"}, "notes_on_the_results": {"notes": ["Without the coupling, neither edge is a threefold level that lies clear of the other bands, so no split-off energy is given.", "The remaining notes are on the crystal's structure and ground state.", "The crystal's relaxation began in space group Cc with 20 atoms in the primitive cell, and ended within 0.03 Å of the higher symmetry of space group C2/c.", "Without spin–orbit coupling, a wide gap in r²SCAN of an oxide of Bi is typically within about 10% of the measured edge of absorption."]}, "run_times": {"this_property": ["r²SCAN+SOC single point with band energies (20 atoms, 32 k-points, with a search for the band edges over many further k-points): 35 s on 16 vCPUs (AMD EPYC)."]}}